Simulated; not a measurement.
{"formula": "K3Mg2Cl6F", "space_group": "I4/mmm", "property": "effective masses", "method": {"name": "r²SCAN+rVV10 without spin–orbit coupling or phonons, as the bare bands' conductivity masses, averaged over each edge's carriers at 300 K", "program": "The DFT code and BoltzTraP2 26.3.1", "known_error": "We have no test on bands as narrow as its holes', whose masses depend strongly on the functional, and whose real carriers often hop as small polarons, while in our tests the electrons' masses of 12 semiconductors were 8% off HSE06's."}, "notes": ["A carrier's mass is the harmonic mean over directions.", "The distance to the next band is the least at one k-point, among the states within 0.1 eV of the edge.", "Coordinates of k are in the reciprocal axes of the conventional cell.", "The remaining notes are on the crystal's structure and ground state.", "The gap of a halide in r²SCAN+rVV10 is typically 25 to 35% too narrow, by our tests."], "values": {"electron_mass_mₑ": 0.44, "electron_masses_by_direction_mₑ": {"in the ab plane": 0.42, "along c": 0.5}, "electron_density_of_states_mass_mₑ": 0.44, "effective_density_of_conduction_states_at_300_K_per_cm3": 7.2e+18, "conduction_bottom_at": "Γ", "distance_to_the_next_conduction_band_eV": 0.8, "hole_mass_mₑ": 4.9, "hole_masses_by_direction_mₑ": {"in the ab plane": 6.1, "along c": 3.5}, "hole_density_of_states_mass_mₑ": 9.4, "effective_density_of_valence_states_at_300_K_per_cm3": 7.2e+20, "valence_top_at": "near k = (0.39, 0.39, 1)", "distance_to_the_next_valence_band_eV": 0.0}, "structure": {"cell": {"a": 4.981, "c": 23.181}, "sites": [["K", "2a", 0, 0, 0], ["K", "4e", 0, 0, 0.1782], ["Mg", "4e", 0, 0, 0.417], ["Cl", "4e", 0, 0, 0.3095], ["Cl", "8g", 0, 0.5, 0.0845], ["F", "2b", 0, 0, 0.5]], "relaxed_in": "r²SCAN+rVV10", "starting_structure": "a calculated one, made by putting other elements into a structure from the Materials Project or the Crystallography Open Database and relaxing it with the learned potential PET-OMat"}, "ground_state": {"method": "r²SCAN+rVV10", "program": "dft", "energy_above_hull_meV_per_atom": 28, "magnetic_order": "none"}, "run_times": {"this_property": ["r²SCAN+rVV10 single point with band energies, 2 runs (12 atoms, 49 k-points): 9 s (bands at 1 k-point) and 13 s (bands at 30 k-points) on 4 vCPUs (Intel Xeon).", "r²SCAN+rVV10 single point with band energies, 4 runs (12 atoms, 49 k-points): from 13 s to 28 s (both of those: bands at 320 k-points) on 16 vCPUs (Intel Xeon), summing to 79 s.", "BoltzTraP2, band interpolation and Boltzmann transport (12 atoms, 7 bands, 319 irreducible k-points): 3 s on 4 vCPUs (AMD EPYC).", "Together these used 23 vCPU-minutes."]}}